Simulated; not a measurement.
{"formula": "GeSeS", "space_group": "Pmm2", "property": "orbital make-up of the electronic states", "method": {"name": "r²SCAN+rVV10, with Löwdin's projections of the states", "program": "our DFT code", "known_error": "In our tests on 61 crystals, our DFT code and VASP agreed within 0.05 eV on a centre and 1 point on a share nine times in ten, but another choice of orbitals often changes a share by 10 to 60% of itself, and typically moves a centre by 0.1 eV, or by 0.3 for an early metal's d and 0.7 for a metal's p."}, "notes": ["Our DFT code projects the states on free atoms' orbitals, made orthogonal by Löwdin's method, and our own script averages over energy, so counts and shares are approximate.", "A shell's centre is the mean energy of the middle 80% of its filled states, over all its element's atoms, and its marks are the means around their 10% and 90% points. Its count includes its share of the bonds, so a formally empty shell has one too.", "Energies are from the valence-band top, and states are counted down to −17 eV. A shell may have gaps between its marks, so its centre is a mean and needn't be a level. Weight in a distant band can pull a mark far out, and the centre too.", "The shares of the highest filled and the lowest empty state are means over any states that are degenerate with them. Those within 0.3 eV can differ, since a flatter band nearby can outweigh that state.", "The rest of the states lies in shells that aren't named, such as most elements' outer s, or in no orbital, as between the atoms.", "These states are calculated without spin–orbit coupling, which would split Se 4p."], "caution": "The crystal's structure or ground state is in some doubt; see the notes after the results.", "values": {"filled_shells": {"Ge 4s": {"electrons_per_atom": 1.2, "centre_eV": -10.79, "lower_mark_eV": -15.5, "upper_mark_eV": -7.3}, "Ge 4p": {"electrons_per_atom": 2.2, "centre_eV": null, "lower_mark_eV": null, "upper_mark_eV": -3.5}, "Se 4p": {"electrons_per_atom": 4.3, "centre_eV": -3.24, "lower_mark_eV": -6.8, "upper_mark_eV": -0.9}, "S 3p": {"electrons_per_atom": 4.5, "centre_eV": -3.61, "lower_mark_eV": -7.2, "upper_mark_eV": -1.5}}, "shares_within_0.3_eV_of_the_valence_band_top_percent": {"Se 4p": 95, "S 3p": 2, "Ge 4p": 1, "the rest": 2}, "shares_within_0.3_eV_of_the_conduction_band_bottom_percent": {"Ge 4s": 34, "S 3p": 28, "Se 4p": 22, "Ge 4p": 5, "the rest": 11}, "shares_of_the_highest_filled_state_percent": {"Se 4p": 99, "the rest": 1}, "shares_of_the_lowest_empty_state_percent": {"Ge 4s": 37, "S 3p": 31, "Se 4p": 14, "Ge 4p": 6, "the rest": 13}}, "structure": {"cell": {"a": 3.516, "b": 3.622, "c": 5.722}, "sites": [["Ge", "1a", 0, 0, 0], ["Se", "1b", 0, 0.5, 0.265], ["S", "1c", 0.5, 0, 0.7538]], "relaxed_in": "r²SCAN+rVV10", "starting_structure": "a calculated one from the Alexandria database"}, "ground_state": {"method": "r²SCAN+rVV10", "program": "our DFT code", "energy_above_hull_meV_per_atom": 50, "magnetic_order": "none"}, "notes_on_the_results": {"notes": ["Part of Ge 4p lies far down, among the s bands, which pull its lower mark down to −14.1 eV, and can pull its centre too, which comes out at −6.83 eV, so neither is given as a value.", "The remaining notes are on the crystal's structure and ground state.", "The crystal's relaxation began in space group P1 with 3 atoms in the primitive cell, and ended within 0.03 Å of the higher symmetry of space group Pmm2.", "In r²SCAN+rVV10, a gap as narrow as this crystal's is often half the real one, or less."]}, "run_times": {"this_property": ["Our DFT code, r²SCAN+rVV10 single point with density of states (3 atoms, 320 k-points, 2,400-point k-mesh for the density of states): 17 s on 16 vCPUs (AMD EPYC)."]}}